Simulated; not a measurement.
{"material": "amorphous Ti₀.₇Nb₀.₃O₁.₅₆N₀.₃₉ on GaN", "family": "amorphous insulators on GaN and silicon carbide", "design": {"channel": "GaN", "host": "Ti", "guest": "Nb", "share": 0.3, "nitrogen": 0.2}, "what": "one cell of amorphous Ti₀.₇Nb₀.₃O₁.₅₆N₀.₃₉", "formula": "Nb11Ti26N15O57", "method": "Quenched from the melt with the learned potential PET-MAD, which also gave the vibrations, and relaxed with its cell in r²SCAN (our DFT code). The gap with vibrations is from one snapshot, so its difference from the gap at rest is noisy. A gap is at Γ. It passes over one filled level for every 20 anions, and up to as many empty ones that are spread over fewer than ten atoms. The optical permittivity is from r²SCAN in VASP.", "check_against_measurements": {"summary": "Barriers for holes were compared with 18 photoemission values from three groups, mostly of simple oxides on GaN. A change of insulator within one group's values was 0.63 eV off, against 1.03 eV for predicting no change, but among the metal oxides alone it was hardly better than predicting no change. Barriers for electrons failed the same check (1.6 eV off, no better than no change), and oxynitrides, the interface's own dipole and the other properties are unchecked.", "properties": {"barrier for holes": {"bar": "missed, with an error in a change of 0.63 eV, where 0.5 was allowed and predicting no change gives 1.03", "least_change_taken_as_resolved": "0.65 eV"}}, "failed": {"barrier for electrons": "an error in a change of 1.63 eV, against a bar of 0.50 and 1.60 for predicting no change"}}, "known_limit": "Against 12 measured cases on GaN and SiC, ten of this method's conduction edges were within about 0.8 eV, as often high as low. MgO's was about 3 eV too low, and that of an oxide of Al and Ti 1.5 eV too high. So a change in the barrier for electrons between insulators was no better than predicting none.", "caveats": ["By our own rule, a cell is partly crystallised if its cations' strongest Bragg peak is over half a perfect crystal's. Glassy ones have 0.15 to 0.4 of it, and some lie between.", "The hybrid's gaps of these glasses can miss those of real films by about 2 eV either way. Silica's is 9.9 eV against a measured 8.9 (Afanas'ev and Stesmans, 2000), and MgO's barriers on GaN are 2.3 eV for holes and 0.1 for electrons, against a measured 1.2 and 2.8 (Supardan and colleagues, 2019)."], "quench_ps": 13.8, "partly_crystallised": false, "density_g_cm3": 3.927, "optical_permittivity_zz": 5.652, "gap_ev": {"r2scan": 2.497, "hse06": 3.455, "dielectric_dependent_pbe0": 3.608, "dielectric_dependent_pbe0_with_vibrations": 3.51}, "cations": {"Nb": {"anions_around": 5.727, "median_bond_angstrom": 2.001}, "Ti": {"anions_around": 5.192, "median_bond_angstrom": 1.943}}, "largest_force_left_ev_angstrom": 0.042, "structure_from_learned_potential": {"lattice_angstrom": [[11.414, 0.0, 0.0], [0.0, 11.414, 0.0], [0.0, 0.0, 11.414]], "sites_fractional": [["Nb", 0.5072, 0.8268, 0.3524], ["O", 0.9326, 0.861, 0.3377], ["Ti", 0.1503, 0.1499, 0.3099], ["O", 0.5408, 0.46, 0.5636], ["O", 0.0135, 0.9348, 0.9004], ["O", 0.3634, 0.9297, 0.4338], ["O", 0.4202, 0.0661, 0.1994], ["O", 0.6293, 0.759, 0.9396], ["O", 0.8786, 0.7167, 0.8607], ["Nb", 0.8958, 0.2569, 0.4546], ["O", 0.7347, 0.6154, 0.0799], ["O", 0.6288, 0.1911, 0.6212], ["O", 0.7857, 0.9972, 0.5325], ["O", 0.7045, 0.4103, 0.7233], ["Nb", 0.3829, 0.0388, 0.0422], ["Ti", 0.4622, 0.7056, 0.9064], ["O", 0.7602, 0.9944, 0.2128], ["O", 0.1137, 0.3672, 0.5864], ["Ti", 0.7203, 0.8133, 0.5814], ["Ti", 0.6834, 0.6184, 0.247], ["O", 0.8241, 0.6439, 0.3015], ["O", 0.2167, 0.3444, 0.8106], ["O", 0.4962, 0.573, 0.813], ["O", 0.1099, 0.5975, 0.6086], ["O", 0.0899, 0.7894, 0.7168], ["O", 0.3395, 0.3106, 0.572], ["O", 0.1063, 0.3766, 0.0767], ["Ti", 0.3331, 0.3201, 0.351], ["O", 0.2417, 0.2602, 0.2338], ["Ti", 0.5886, 0.0303, 0.2143], ["O", 0.1375, 0.8332, 0.482], ["O", 0.9033, 0.7737, 0.1085], ["N", 0.3556, 0.7739, 0.2876], ["O", 0.3616, 0.4539, 0.9824], ["Ti", 0.1028, 0.4852, 0.4588], ["Ti", 0.1233, 0.4604, 0.7258], ["Ti", 0.3132, 0.7436, 0.1339], ["O", 0.2633, 0.0972, 0.9294], ["O", 0.572, 0.8602, 0.2046], ["O", 0.2333, 0.6078, 0.1058], ["O", 0.0664, 0.1857, 0.4556], ["Ti", 0.4327, 0.0786, 0.4449], ["O", 0.3119, 0.8908, 0.06], ["Ti", 0.917, 0.0669, 0.8967], ["O", 0.0127, 0.2102, 0.2229], ["N", 0.2823, 0.1622, 0.4223], ["N", 0.0873, 0.5537, 0.8758], ["O", 0.132, 0.7717, 0.2359], ["N", 0.6424, 0.9521, 0.7126], ["Ti", 0.9297, 0.5534, 0.8474], ["Nb", 0.9735, 0.7215, 0.253], ["N", 0.6579, 0.2004, 0.2136], ["Ti", 0.1174, 0.5283, 0.0444], ["Ti", 0.9563, 0.8513, 0.7794], ["Nb", 0.4542, 0.8993, 0.6566], ["N", 0.949, 0.448, 0.7241], ["O", 0.667, 0.4609, 0.2333], ["Ti", 0.608, 0.5425, 0.6884], ["Ti", 0.8037, 0.9538, 0.3658], ["O", 0.8929, 0.7916, 0.6105], ["Ti", 0.197, 0.2218, 0.5562], ["N", 0.4652, 0.8551, 0.8212], ["O", 0.0047, 0.5543, 0.1624], ["Ti", 0.7505, 0.4481, 0.0657], ["Ti", 0.7936, 0.7618, 0.9939], ["N", 0.4697, 0.3314, 0.7722], ["N", 0.8488, 0.3399, 0.1479], ["N", 0.8594, 0.1246, 0.3636], ["Ti", 0.3684, 0.4414, 0.8203], ["Nb", 0.6128, 0.9215, 0.885], ["O", 0.4552, 0.374, 0.2387], ["O", 0.4341, 0.0595, 0.6091], ["Nb", 0.463, 0.3619, 0.0727], ["O", 0.7803, 0.9143, 0.9386], ["O", 0.7198, 0.8216, 0.4209], ["O", 0.8781, 0.1036, 0.0462], ["Ti", 0.2302, 0.6976, 0.7348], ["Nb", 0.8318, 0.1655, 0.1918], ["O", 0.4462, 0.6857, 0.0612], ["Nb", 0.7441, 0.0823, 0.6644], ["Ti", 0.9979, 0.3734, 0.1992], ["Ti", 0.2241, 0.8647, 0.3498], ["O", 0.2989, 0.7088, 0.8727], ["O", 0.8676, 0.2304, 0.6157], ["N", 0.5684, 0.0083, 0.3725], ["O", 0.4188, 0.2212, 0.031], ["Nb", 0.4994, 0.3081, 0.6131], ["O", 0.0191, 0.1869, 0.8614], ["N", 0.2338, 0.445, 0.3897], ["Ti", 0.1769, 0.1849, 0.834], ["N", 0.8416, 0.4336, 0.9222], ["N", 0.6873, 0.6693, 0.6502], ["O", 0.6133, 0.3873, 0.0104], ["O", 0.5664, 0.6683, 0.342], ["Nb", 0.8331, 0.3352, 0.7788], ["O", 0.1749, 0.9987, 0.2778], ["O", 0.8866, 0.9936, 0.7397], ["O", 0.1901, 0.1301, 0.6857], ["O", 0.0262, 0.6372, 0.4103], ["Ti", 0.6188, 0.3165, 0.3176], ["O", 0.9833, 0.3927, 0.3756], ["O", 0.745, 0.3263, 0.4189], ["Ti", 0.034, 0.7345, 0.545], ["O", 0.5396, 0.8199, 0.5425], ["O", 0.2803, 0.5361, 0.7165], ["O", 0.7856, 0.1705, 0.8212], ["O", 0.3223, 0.7934, 0.6493], ["O", 0.4982, 0.2499, 0.4192], ["N", 0.543, 0.0188, 1.0]]}, "structure_after_r2scan": {"lattice_angstrom": [[11.348, 0.192, 0.152], [0.192, 10.892, 0.183], [0.152, 0.183, 11.601]], "sites_fractional": [["Nb", 0.5155, 0.805, 0.3677], ["O", 0.9236, 0.8653, 0.3099], ["Ti", 0.1506, 0.1571, 0.3156], ["O", 0.536, 0.4431, 0.5638], ["O", 0.0179, 0.9314, 0.8911], ["O", 0.3745, 0.9191, 0.422], ["O", 0.4237, 0.0803, 0.2303], ["O", 0.6275, 0.77, 0.9462], ["O", 0.8835, 0.7222, 0.8524], ["Nb", 0.8888, 0.2543, 0.4445], ["O", 0.7873, 0.5978, 0.0228], ["O", 0.6363, 0.1921, 0.6052], ["O", 0.768, 0.9741, 0.5271], ["O", 0.6979, 0.399, 0.7341], ["Nb", 0.367, 0.0553, 0.0712], ["Ti", 0.4616, 0.7079, 0.9044], ["O", 0.7558, 0.0022, 0.1905], ["O", 0.0966, 0.3607, 0.5902], ["Ti", 0.7328, 0.7875, 0.5723], ["Ti", 0.691, 0.6356, 0.3015], ["O", 0.8522, 0.6263, 0.2691], ["O", 0.2041, 0.3386, 0.8002], ["O", 0.4851, 0.5705, 0.8069], ["O", 0.0909, 0.5934, 0.6019], ["O", 0.1086, 0.8014, 0.6965], ["O", 0.3244, 0.3113, 0.5595], ["O", 0.1019, 0.3539, 0.0606], ["Ti", 0.3256, 0.3426, 0.369], ["O", 0.2165, 0.2975, 0.2572], ["Ti", 0.598, 0.0622, 0.1933], ["O", 0.1439, 0.8481, 0.4618], ["O", 0.9162, 0.7828, 0.0898], ["N", 0.3757, 0.7551, 0.2849], ["O", 0.3167, 0.4543, 0.9592], ["Ti", 0.0896, 0.4895, 0.4628], ["Ti", 0.1033, 0.4684, 0.7276], ["Ti", 0.3136, 0.7189, 0.1489], ["O", 0.2577, 0.1108, 0.9502], ["O", 0.6201, 0.764, 0.2285], ["O", 0.2776, 0.5474, 0.1406], ["O", 0.0615, 0.1728, 0.4582], ["Ti", 0.43, 0.0801, 0.4051], ["O", 0.3271, 0.8933, 0.0843], ["Ti", 0.9059, 0.0587, 0.8945], ["O", 0.0087, 0.2026, 0.2283], ["N", 0.2803, 0.1584, 0.4229], ["N", 0.0804, 0.5488, 0.886], ["O", 0.1564, 0.7652, 0.2212], ["N", 0.6348, 0.9671, 0.728], ["Ti", 0.9175, 0.5433, 0.8861], ["Nb", 0.9793, 0.7276, 0.2361], ["N", 0.6587, 0.2217, 0.208], ["Ti", 0.1538, 0.5014, 0.0329], ["Ti", 0.9695, 0.8474, 0.7674], ["Nb", 0.4744, 0.9213, 0.6627], ["N", 0.936, 0.4628, 0.7452], ["O", 0.6615, 0.487, 0.2313], ["Ti", 0.599, 0.5249, 0.6865], ["Ti", 0.7734, 0.954, 0.3556], ["O", 0.9025, 0.7846, 0.6095], ["Ti", 0.1872, 0.2132, 0.5624], ["N", 0.4573, 0.8808, 0.8366], ["O", 0.043, 0.5517, 0.1507], ["Ti", 0.7323, 0.4487, 0.0701], ["Ti", 0.8018, 0.7704, 0.9864], ["N", 0.4548, 0.3081, 0.7637], ["N", 0.8534, 0.3532, 0.1586], ["N", 0.8427, 0.1168, 0.3593], ["Ti", 0.3572, 0.4342, 0.8087], ["Nb", 0.5987, 0.939, 0.8982], ["O", 0.4464, 0.4065, 0.2612], ["O", 0.4413, 0.0741, 0.588], ["Nb", 0.4199, 0.4161, 0.0956], ["O", 0.7765, 0.9344, 0.934], ["O", 0.7423, 0.7758, 0.4165], ["O", 0.8942, 0.1125, 0.041], ["Ti", 0.2485, 0.7128, 0.7355], ["Nb", 0.8436, 0.1708, 0.186], ["O", 0.4446, 0.6647, 0.0513], ["Nb", 0.749, 0.0771, 0.6556], ["Ti", 0.0058, 0.3829, 0.1976], ["Ti", 0.236, 0.8663, 0.3352], ["O", 0.2946, 0.7203, 0.8791], ["O", 0.8651, 0.223, 0.6017], ["N", 0.5935, 0.9791, 0.3467], ["O", 0.3922, 0.2582, 0.0787], ["Nb", 0.486, 0.2846, 0.6076], ["O", 0.0014, 0.1937, 0.8409], ["N", 0.234, 0.4746, 0.4088], ["Ti", 0.1646, 0.18, 0.8369], ["N", 0.8256, 0.3906, 0.9357], ["N", 0.6907, 0.6515, 0.6532], ["O", 0.5734, 0.4292, 0.0317], ["O", 0.5654, 0.6426, 0.4091], ["Nb", 0.8345, 0.3249, 0.7912], ["O", 0.1947, 0.009, 0.256], ["O", 0.8952, 0.9902, 0.7246], ["O", 0.1934, 0.1174, 0.6946], ["O", 0.0265, 0.6495, 0.4046], ["Ti", 0.613, 0.3378, 0.3159], ["O", 0.9852, 0.3924, 0.3718], ["O", 0.7413, 0.3414, 0.4111], ["Ti", 0.0409, 0.7423, 0.534], ["O", 0.5599, 0.8386, 0.5463], ["O", 0.2693, 0.5436, 0.7118], ["O", 0.7738, 0.1547, 0.8161], ["O", 0.3521, 0.799, 0.6522], ["O", 0.4984, 0.2455, 0.412], ["N", 0.5327, 0.0363, 0.0297]]}, "run_times": ["r²SCAN and HSE06 on the channel's crystal in our DFT code (4 atoms): 11 s on 16 vCPUs (Intel Xeon).", "melt, quench and vibrations of the glass with PET-MAD, 6 runs (109 atoms): 2,332 to 2,613 s each on 4 vCPUs (AMD EPYC).", "r²SCAN relaxation of the glass in our DFT code, 6 runs (109 atoms): 186 to 731 s each on 16 vCPUs (AMD EPYC, Intel Xeon).", "levels of the glass in our DFT code, once with HSE06 and twice with dielectric-dependent PBE0, 6 runs (109 atoms): 435 to 658 s each on 16 vCPUs (Intel Xeon).", "melt and quench of the insulator on the channel with PET-MAD, 10 runs (286 atoms): 554 to 1,786 s each on 16 vCPUs (AMD EPYC, Intel Xeon).", "r²SCAN relaxation of the stack in our DFT code, 10 runs (376 atoms): 370 to 1,316 s each on 16 vCPUs (AMD EPYC, Intel Xeon)."]}